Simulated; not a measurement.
{"formula": "SnGe4O9", "space_group": "C2", "property": "Seebeck coefficient against doping and temperature", "of": {"carriers": "holes"}, "method": {"name": "Boltzmann equation at a constant relaxation time, on HSE06's bands with spin–orbit coupling, as our own script fitted them to its levels and r²SCAN's", "program": "The DFT code and BoltzTraP2 26.3.1", "known_error": "In our only tests with gaps over 1 eV in r²SCAN, on three oxides and TiCoSb, whose gaps reach 2.2 eV, it fell short of all 14 measured coefficients, typically by a third."}, "notes": ["BoltzTraP2 interpolated the bands from 368 k-points that symmetry leaves distinct, and misses further points near the edges by about 1 meV.", "Each mass is that of one parabolic band with as many holes and the same conductivity or Seebeck coefficient.", "The values without an axis are for grains of all orientations side by side. In so low a symmetry the axes are the conductivity's principal ones, which are found anew at each doping and temperature.", "While one sign of carrier conducts, the coefficient depends on how the relaxation time changes with energy, and not on its length. The second set of values has scattering in proportion to the density of states, which in doped crystals missed measurements by more, nearly always falling short, and sometimes had the wrong sign.", "Doping only moves the Fermi level in the static crystal's bands, which is crude at 10²¹ per cm³. Phonon drag and polarons are left out, and whether the crystal can be so doped or so heated isn't calculated.", "The remaining notes are on the crystal's structure and ground state.", "The gap in r²SCAN is typically 20 to 30% too narrow, by our tests."], "caution": "Some of these results are doubtful; see the notes after them.", "values": {"net_doping_per_cm3": [1e+18, 1e+19, 1e+20, 1e+21], "seebeck_coefficient_microvolt_per_K": {"300 K": [728, 530, 334, 148], "600 K": [791, 593, 395, 197], "900 K": [815, 616, 418, 217]}, "seebeck_coefficient_with_scattering_by_density_of_states_microvolt_per_K": {"300 K": [664, 466, 274, 117], "600 K": [793, 595, 399, 221], "900 K": [870, 671, 474, 285]}, "seebeck_coefficient_by_axis_microvolt_per_K": {"best conducting": {"300 K": [735, 536, 340, 152], "600 K": [791, 592, 394, 194], "900 K": [810, 612, 413, 212]}, "second": {"300 K": [718, 520, 324, 144], "600 K": [794, 596, 398, 203], "900 K": [822, 624, 426, 227]}, "third": {"300 K": [720, 522, 325, 141], "600 K": [789, 590, 392, 196], "900 K": [818, 619, 421, 222]}}, "conductivity_over_relaxation_time_1e18_per_ohm_m_s": {"300 K": [0.0081, 0.081, 0.8, 7.5], "600 K": [0.0066, 0.066, 0.66, 6.2], "900 K": [0.0057, 0.057, 0.56, 5.4]}, "conductivity_over_relaxation_time_by_axis_1e18_per_ohm_m_s": {"best conducting": {"300 K": [0.014, 0.14, 1.4, 14], "600 K": [0.012, 0.12, 1.2, 11], "900 K": [0.01, 0.1, 1.0, 9.7]}, "second": {"300 K": [0.0068, 0.068, 0.67, 5.9], "600 K": [0.0054, 0.054, 0.54, 5.1], "900 K": [0.0048, 0.048, 0.47, 4.6]}, "third": {"300 K": [0.003, 0.03, 0.3, 2.6], "600 K": [0.0023, 0.023, 0.23, 2.2], "900 K": [0.002, 0.02, 0.2, 1.9]}}, "fermi_level_below_the_valence_band_top_eV": {"300 K": [-0.15, -0.09, -0.03, 0.05], "600 K": [-0.36, -0.24, -0.12, 0.01], "900 K": [-0.59, -0.41, -0.23, -0.04]}, "conductivity_mass_in_electron_masses": {"300 K": [3.5, 3.5, 3.5, 3.8], "600 K": [4.3, 4.3, 4.3, 4.5], "900 K": [5.0, 5.0, 5.0, 5.2]}, "seebeck_mass_in_electron_masses": {"300 K": [6.2, 6.2, 6.2, 6.0], "600 K": [5.0, 5.0, 5.0, 4.7], "900 K": [4.0, 4.0, 4.0, 3.7]}, "highest_power_factor_over_relaxation_time_1e10_W_per_m_K2_s": {"300 K": 17, "600 K": 24, "900 K": 25}, "doping_at_that_power_factor_per_cm3": {"300 K": 8e+20, "600 K": 1e+21, "900 K": 1e+21}, "seebeck_coefficient_at_that_power_factor_microvolt_per_K": {"300 K": 163, "600 K": 197, "900 K": 217}, "gap_of_these_bands_eV": 4.62}, "structure": {"cell": {"a": 7.385, "b": 11.504, "c": 4.645, "beta": 114.76}, "sites": [["Sn", "2a", 0, 0, 0], ["Ge", "2a", 0, 0.708, 0], ["Ge", "2b", 0, 0.5318, 0.5], ["Ge", "4c", 0.2198, 0.3108, 0.3185], ["O", "2a", 0, 0.2709, 0], ["O", "4c", 0.1059, 0.8385, 0.8445], ["O", "4c", 0.1307, 0.5981, 0.8642], ["O", "4c", 0.1983, 0.4434, 0.4966], ["O", "4c", 0.22, 0.7045, 0.3933]], "relaxed_in": "r²SCAN", "starting_structure": "a calculated one from the Open Quantum Materials Database"}, "ground_state": {"method": "r²SCAN", "program": "dft", "energy_above_hull_meV_per_atom": 73, "magnetic_order": "none"}, "notes_on_the_results": {"notes": ["The bands are r²SCAN's, corrected by a fit to HSE06's own levels at 41 k-points. Near the edges the fit misses a point that is left out of it by about 5 meV, on average.", "The bands have a gap of 4.62 eV, against a gap of 3.81 eV in r²SCAN with spin–orbit coupling.", "Within 0.3 eV of their top, the valence bands have maxima at a point near k = (0.44, 0, 0.23) (2 valleys). Here k is in the reciprocal axes of the conventional cell. Valleys with a barrier of under 15 meV between them count as one.", "The highest power factor is sought among the dopings of 10¹⁷ to 10²¹ per cm³ that give the coefficient the carriers' own sign, and leave the Fermi level within 0.5 eV of the gap. At 600 and 900 K it is still rising at one of those limits."]}, "run_times": {"this_property": ["r²SCAN+SOC single point with band energies, 7 runs (14 atoms, 54 k-points): from 13 s (bands at 13 k-points) to 43 s (bands at 100 k-points) on 16 vCPUs (AMD EPYC), summing to 3.3 min.", "Gaussian-process model of a hybrid's correction to the bands, 3 runs: 1 to 2 s each on 4 vCPUs (AMD EPYC), summing to 5 s.", "HSE06+SOC single point with band energies, 2 runs (14 atoms, 24 k-points, light settings): 2.0 min (bands at 12 k-points) and 2.6 min (bands at 18 k-points) on 16 vCPUs (AMD EPYC).", "BoltzTraP2, band interpolation and Boltzmann transport (14 atoms, 8 bands, 368 irreducible k-points): 8 s on 4 vCPUs (AMD EPYC).", "BoltzTraP2, band interpolation and search for valleys (14 atoms, 8 bands, 368 irreducible k-points): 4 s on 4 vCPUs (AMD EPYC).", "Together these used 2.1 vCPU-hours."]}}